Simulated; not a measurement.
{"formula": "BaTe", "space_group": "P6_3/mmc", "property": "point defect", "of": {"defect": "K on Ba's site"}, "method": {"name": "HSE06 supercell at one k-point, with the atoms held where r²SCAN+rVV10 left them after a search in PBEsol, and corrected for its size", "program": "VASP 6.6.1, with our DFT code for the band gap and the permittivities, and pydefect 0.10.1 for the correction", "known_error": "Only two deep acceptors' levels were checked, which were 0.06 and 0.13 eV deeper than measured; it binds localised holes less deeply than our study in r²SCAN, by up to 2 eV in the widest gaps."}, "notes": ["Charges from +1 to −1 were calculated, in a supercell of 48 atoms whose images lie 9.6 Å apart. There, at one mean-value k-point, away from Γ, VASP relaxed ten defect structures with PBEsol, and then, with r²SCAN+rVV10, the best at each charge that the defect held. A relaxation stops, often at its first step in the second functional, once it is predicted to gain under 4 meV more in the first or 8 meV in the second, and that gain is counted. One that runs out of steps may have up to 50 meV left. The size correction (after Kumagai and Oba) uses a static permittivity of 9.3 to 13.2 by axis.", "Only the nearest neighbours are listed, so longer bonds may be left out.", "A shallow level's depth isn't the hybrid's own, since the model takes its mass and permittivity from the study in r²SCAN.", "The remaining notes are on the crystal's structure and ground state.", "The gap in r²SCAN+rVV10 is typically 20 to 30% too narrow, by our tests."], "structure": {"cell": {"a": 4.803, "c": 8.586}, "sites": [["Ba", "2c", "1/3", "2/3", 0.25], ["Te", "2a", 0, 0, 0]], "relaxed_in": "r²SCAN+rVV10", "starting_structure": "a calculated one from the Alexandria database"}, "values": {"host_band_gap_eV": 2.01, "stable_charges": [0, -1], "further_charges_may_be_stable": true, "transition_levels": [{"charges": "0/-1", "above_valence_band_eV": 0.04, "below_conduction_band_eV": 1.97, "kind": "shallow acceptor"}]}, "ground_state": {"method": "r²SCAN+rVV10", "program": "our DFT code", "energy_above_hull_meV_per_atom": 79, "magnetic_order": "none"}, "notes_on_the_results": {"notes": ["VASP then ran HSE06 on four of the defect's structures and on the perfect cell, with the atoms held. Those are the states that were stable in r²SCAN or might become so, and the hybrid hasn't tested any other charge. The valence-band top is the perfect cell's highest level, moved by r²SCAN's step from its k-point to the true top, and the gap of 2.0 eV is HSE06's by our DFT code. These values leave out spin–orbit coupling, which narrows the ground state's gap by 0.09 eV.", "As the Fermi level rises through the gap, the defect's charge goes from 0 to −1. (0/−1) is shallow: no deeper state of its hole was found, and a hydrogen-like model with a calculated band mass of 0.34 free-electron masses binds it by roughly 0.043 eV. No positive state was found to be stable in the gap (but no starting structure put a second hole into the first one's distortion).", "Counting from the valence-band top, the study from r²SCAN+rVV10's energies, in the same gap, has (0/−1) at 0.10 eV. That study's energy at a charge of 0 isn't plain r²SCAN's, whose self-interaction tends to spread a carrier. The trapped hole's energy is taken from its orbital, as calculated in the same structure without that carrier.", "At a charge of −1, it has 6 Te at 3.55 Å, where Ba had 6 Te at 3.51 Å.", "The remaining notes are on the crystal's structure and ground state.", "The crystal lies 79 meV per atom above another structure of this formula, a measured one (COD 9008602) in space group Fm-3m."]}, "run_times": {"this_property": ["Our DFT code, r²SCAN single point, 2 runs (4 atoms): 4 s (75 k-points) and 5 s (320 k-points) on 4 vCPUs (AMD EPYC).", "Our DFT code, r²SCAN single point with band energies, 3 runs (4 atoms): from 5 s (75 k-points, bands at 19 k-points) to 7 s (144 k-points, bands at 4 k-points) on 4 vCPUs, summing to 19 s.", "Our DFT code, HSE06 single point with band energies (4 atoms, 75 k-points, bands at 1 k-point): 20 s on 16 vCPUs (Intel Xeon).", "Our DFT code, r²SCAN DFPT Γ-point phonons, permittivity and Born charges with their ground state (4 atoms, 144 k-points, 405-point k-mesh for the density and further k-points of its own for the field's response): 99 s on 4 vCPUs (Intel Xeon).", "pydefect, finite-size charge corrections, 16 runs: 2 to 7 s each on 4 vCPUs, summing to 54 s.", "Its runs, timed or not, include those on the perfect crystal, and the semilocal search for the defect's structures."]}}